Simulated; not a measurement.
{"formula": "Au(SeH)Se", "space_group": "C2/m", "property": "Bader charges", "method": {"name": "r²SCAN+rVV10, with Bader's analysis of the density", "program": "our DFT code", "known_error": "In our tests on over 100 crystals, our DFT code's and VASP's mean charges of an element differed by 0.01 e in the median, and by about 0.3 e at most, in perchlorates, where our DFT code's match a calculation with all the electrons."}, "notes": ["Sites are numbered by element in the order of the structure's list, and are given only where an element's atoms differ by 0.05 e or more.", "A Bader charge is not an oxidation state: in a salt it's usually smaller, and in an alloy it also counts how the atoms share the space.", "Our own script averages the atoms' charges, and gives any maximum of the density on a bond between two like atoms of a non-metal or metalloid to those atoms.", "Electrons between the atoms, as in an electride, count as an atom's unless the density has a maximum there.", "The values leave out spin–orbit coupling."], "caution": "The crystal's structure or ground state is in some doubt; see the notes after the results.", "structure": {"cell": {"a": 12.367, "b": 3.694, "c": 7.534, "beta": 109.41}, "sites": [["Au", "4i", -0.0014, 0, 0.2645], ["H", "4i", 0.3638, 0, 0.8926], ["Se", "4i", 0.3578, 0, 0.6884], ["Se", "4i", 0.3582, 0, 0.2027]], "relaxed_in": "r²SCAN+rVV10", "starting_structure": "a calculated one, made by putting other elements into a structure from the Materials Project or the Crystallography Open Database and relaxing it with the learned potential PET-OMat"}, "values": {"mean_charges_e": {"Au": 0.15, "H": 0.01, "Se": -0.08}, "charges_of_unlike_sites_e": {"Se1": 0.07, "Se2": -0.23}, "mean_basin_volumes_Å3": {"Au": 23.4, "H": 5.6, "Se": 26.1}}, "ground_state": {"method": "r²SCAN+rVV10", "program": "our DFT code", "energy_above_hull_meV_per_atom": 35, "magnetic_order": "none"}, "notes_on_the_results": {"notes": ["The remaining notes are on the crystal's structure and ground state.", "The crystal's relaxation moved far from the starting structure.", "The ground state's bands, in r²SCAN+rVV10, touch or overlap only slightly, and that functional can close a real gap."]}, "run_times": {"this_property": ["Our DFT code, r²SCAN+rVV10 single point with Bader charges (8 atoms, 540 k-points): 17 s on 16 vCPUs (Intel Xeon)."]}}